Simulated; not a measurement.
{"formula": "Sr2YFe3O8", "space_group": "P4/mmm", "property": "phonon spectrum", "method": {"name": "harmonic phonons by finite displacements in r²SCAN+U", "program": "The DFT code for the forces and phonopy 4.13 for the interpolation, with our own scripts for the force constants and sums", "known_error": "In our tests of r²SCAN on magnetic insulators, mostly with a U, the highest optical frequency at Γ, without any longitudinal shift, was typically 1% from the measured one and at worst 35% (17 crystals), and the entropy, which lacks the spins' part, up to 22% too low (4)."}, "notes": ["The force constants are from frozen waves at 7 distinct wavevectors, on a superlattice that is at least 10 Å across.", "The LO–TO splitting is from Born charges and ε∞ found by perturbation theory with PBEsol+U, on the crystal as relaxed in PBEsol+U, with a U of 3.5 eV on Fe, so the longitudinal modes and the highest frequency are less sure than the rest.", "The sums over the modes are given whether or not the crystal survives to each temperature, and leave out anharmonicity, thermal expansion and the spins' part.", "An instability between the calculated wavevectors could be missed, as could a weak one to a uniform strain.", "The Debye temperature is that of a Debye spectrum with the same mean frequency, and can lie far from the usual one, which rests on the sound waves.", "The dispersion's lines are in the reciprocal axes of the conventional cell, and run from Γ up to the wave that doubles the primitive cell. A point with * is interpolated, which is least sure for the lowest branches, and can make a real mode imaginary. At ζ = 0 the longitudinal modes have their shift for that direction.", "The remaining notes are on the crystal's structure and ground state.", "In our tests on oxides, the gap in r²SCAN with a U missed measured ones by 0.5 eV on average, and was about as often too wide as too narrow.", "r²SCAN+U can choose the wrong magnetic order, or give one to a crystal that really has none."], "values": {"has_imaginary_modes": false, "highest_frequency_cm-1": 774, "optical_frequencies_at_gamma_cm-1": [77, 77, 101, 101, 103, 139, 139, 165, 171, 173, 173, 184, 192, 192, 233, 237, 241, 255, 255, 256, 256, 297, 297, 309, 309, 326, 326, 332, 349, 476, 484, 528, 528, 536, 536, 644, 644, 679, 723], "frequencies_at_zone_boundary_cm-1": {"X": [37, 91, 103, 106, 111, 126, 147, 153, 157, 158, 167, 177, 190, 205, 210, 231, 236, 245, 270, 276, 280, 280, 308, 312, 334, 336, 360, 379, 389, 391, 399, 433, 456, 488, 497, 506, 547, 552, 632, 643, 666, 729], "Z": [43, 43, 53, 53, 77, 89, 107, 107, 138, 138, 172, 175, 176, 177, 177, 188, 188, 237, 244, 255, 255, 256, 256, 273, 297, 297, 309, 309, 326, 326, 349, 450, 485, 486, 528, 528, 536, 536, 644, 644, 723, 727], "M": [80, 103, 112, 112, 124, 124, 134, 135, 135, 139, 153, 156, 156, 184, 222, 222, 228, 251, 254, 263, 263, 303, 303, 315, 337, 346, 346, 367, 367, 370, 370, 393, 393, 473, 476, 520, 543, 594, 608, 676, 676, 772], "A": [80, 106, 124, 124, 130, 130, 134, 134, 136, 136, 155, 170, 170, 177, 177, 185, 227, 246, 259, 282, 282, 315, 318, 318, 325, 325, 337, 364, 364, 379, 379, 391, 391, 469, 480, 520, 543, 591, 614, 665, 685, 772], "R": [92, 94, 100, 103, 106, 128, 147, 148, 155, 162, 163, 180, 182, 191, 204, 214, 246, 267, 270, 276, 282, 284, 309, 312, 328, 336, 360, 371, 389, 392, 410, 423, 460, 488, 496, 506, 540, 562, 631, 632, 676, 729]}, "dispersion_cm-1": {"(ζ, 0, 0)": {"ζ = 0": [0, 0, 0, 77, 81, 101, 101, 103, 139, 139, 165, 171, 173, 184, 187, 192, 193, 233, 237, 241, 255, 255, 256, 256, 297, 300, 309, 326, 326, 332, 349, 439, 476, 484, 528, 528, 536, 569, 644, 679, 700, 723], "ζ = 1/4*": [57, 81, 86, 103, 108, 116, 118, 137, 150, 154, 162, 173, 188, 197, 203, 208, 213, 233, 246, 255, 264, 269, 281, 283, 315, 332, 332, 351, 353, 359, 381, 445, 445, 483, 513, 522, 545, 561, 639, 666, 672, 738], "ζ = 1/2": [37, 91, 103, 106, 111, 126, 147, 153, 157, 158, 167, 177, 190, 205, 210, 231, 236, 245, 270, 276, 280, 280, 308, 312, 334, 336, 360, 379, 389, 391, 399, 433, 456, 488, 497, 506, 547, 552, 632, 643, 666, 729]}, "(ζ, ζ, 0)": {"ζ = 0": [0, 0, 0, 77, 81, 101, 101, 103, 139, 139, 165, 171, 173, 184, 187, 192, 193, 233, 237, 241, 255, 255, 256, 256, 297, 300, 309, 326, 326, 332, 349, 439, 476, 484, 528, 528, 536, 569, 644, 679, 700, 723], "ζ = 1/4*": [77, 91, 103, 110, 116, 117, 128, 132, 138, 165, 167, 190, 195, 196, 212, 216, 217, 232, 234, 256, 268, 281, 301, 306, 321, 322, 330, 335, 366, 377, 412, 434, 449, 450, 451, 512, 580, 590, 590, 674, 677, 768], "ζ = 1/2": [80, 103, 112, 112, 124, 124, 134, 135, 135, 139, 153, 156, 156, 184, 222, 222, 228, 251, 254, 263, 263, 303, 303, 315, 337, 346, 346, 367, 367, 370, 370, 393, 393, 473, 476, 520, 543, 594, 608, 676, 676, 772]}, "(0, 0, ζ)": {"ζ = 0": [0, 0, 0, 77, 77, 101, 101, 128, 139, 139, 165, 171, 173, 173, 184, 192, 192, 233, 237, 255, 255, 256, 256, 278, 297, 297, 309, 309, 326, 326, 349, 437, 483, 484, 528, 528, 536, 536, 644, 644, 716, 723], "ζ = 1/4*": [24, 24, 43, 68, 68, 104, 104, 115, 138, 138, 169, 171, 175, 175, 181, 190, 190, 237, 238, 255, 255, 256, 256, 275, 297, 297, 309, 309, 326, 326, 349, 443, 484, 486, 528, 528, 536, 536, 644, 644, 719, 725], "ζ = 1/2": [43, 43, 53, 53, 77, 89, 107, 107, 138, 138, 172, 175, 176, 177, 177, 188, 188, 237, 244, 255, 255, 256, 256, 273, 297, 297, 309, 309, 326, 326, 349, 450, 485, 486, 528, 528, 536, 536, 644, 644, 723, 727]}}, "density_of_states": {"bin_width_cm-1": 40, "percent_of_modes": [0, 2, 10, 11, 10, 8, 9, 7, 9, 7, 3, 5, 3, 3, 4, 2, 3, 1, 1, 1]}, "mean_frequency_cm-1": 312, "mean_frequency_by_element_cm-1": {"Sr": 127, "Y": 175, "Fe": 271, "O": 390}, "debye_temperature_of_the_mean_frequency_K": 598, "widest_gap_cm-1": 0, "zero_point_energy_meV_per_atom": 57.9, "vibrational_free_energy_meV_per_atom": {"50 K": 58, "100 K": 56, "200 K": 46, "298 K": 27, "600 K": -67, "1000 K": -249}, "vibrational_entropy_J_per_K_mol_atoms": {"50 K": 1.3, "100 K": 5.4, "200 K": 14.4, "298 K": 21.8, "600 K": 37.3, "1000 K": 49.6}, "isochoric_heat_capacity_J_per_K_mol_atoms": {"50 K": 3.2, "100 K": 9.2, "200 K": 16.7, "298 K": 20.2, "600 K": 23.5, "1000 K": 24.4}, "isochoric_specific_heat_at_298_K_J_per_g_K": 0.506, "mean_on_site_force_constant_N_per_m": {"Sr": 98, "Y": 190, "Fe": 293, "O": 172}, "rms_displacement_along_one_axis_at_298_K_Å": {"Sr": 0.085, "Y": 0.067, "Fe": 0.064, "O": 0.089}, "rms_displacement_along_one_axis_at_0_K_Å": {"Sr": 0.041, "Y": 0.036, "Fe": 0.038, "O": 0.059}, "rms_displacement_by_axis_at_298_K_Å": {"Sr": {"c": 0.089, "perpendicular to c": 0.084}, "Y": {"c": 0.073, "perpendicular to c": 0.064}, "Fe": {"c": 0.07, "perpendicular to c": 0.061}, "O": {"c": 0.097, "perpendicular to c": 0.085}}}, "structure": {"cell": {"a": 3.862, "c": 11.723}, "sites": [["Sr", "2g", 0, 0, 0.3482], ["Y", "1a", 0, 0, 0], ["Fe", "1d", 0.5, 0.5, 0.5], ["Fe", "2h", 0.5, 0.5, 0.163], ["O", "2e", 0, 0.5, 0.5], ["O", "2h", 0.5, 0.5, 0.3199], ["O", "4i", 0, 0.5, 0.119]], "relaxed_in": "r²SCAN+U (U = 2.5 eV on Fe)", "starting_structure": "a calculated one from the Materials Project"}, "ground_state": {"method": "r²SCAN+U", "program": "dft", "energy_above_hull_meV_per_atom": 0, "magnetic_order": "antiferromagnetic"}, "notes_on_the_results": {"notes": ["The optical frequencies at Γ are without the shift of the longitudinal modes, which takes none above the highest.", "The zone's boundary is listed only where a wave doubles the cell. The softest mode there has 59% of its kinetic energy on O, 21% on Sr and 13% on Y. O moves furthest.", "The spectrum has no gap wider than 6 cm⁻¹.", "The forces are those of its calculated antiferromagnetic order at 0 K."]}, "run_times": {"this_property": ["r²SCAN+U single point, 57 runs (spin-polarised): from 12 s (28 atoms, 72 k-points) to 3.2 min (56 atoms, 36 k-points) on 16 vCPUs, summing to 98 min.", "PBEsol+U single point (28 atoms, 25 k-points, spin-polarised): 16 s on 4 vCPUs (AMD EPYC).", "PBEsol+U single point (28 atoms, 147 k-points, spin-polarised): 16 s on 16 vCPUs (AMD EPYC).", "PBEsol+U relaxation (28 atoms, 25 k-points, spin-polarised, 7 steps): 12 s on 16 vCPUs (AMD EPYC).", "PBEsol+U single point with band energies, 2 runs (28 atoms, 147 k-points, spin-polarised): 18 s (bands at 16 k-points) and 22 s (bands at 33 k-points) on 16 vCPUs (AMD EPYC).", "PBEsol+U DFPT permittivity and Born charges with their ground state (28 atoms, 64 k-points, further k-points of its own for the field's response, spin-polarised): 1.8 min on 16 vCPUs (AMD EPYC).", "phonopy, phonon spectrum and thermal properties from given force constants (14 atoms): 4 s on 4 vCPUs (Intel Xeon).", "phonopy, phonon density of states from given force constants (14 atoms): 2 s on 4 vCPUs (Intel Xeon).", "phonopy, phonon dispersion from given force constants (14 atoms): 1 s on 4 vCPUs (Intel Xeon).", "Together these used 27 vCPU-hours."]}}